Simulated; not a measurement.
{"formula": "NaLiHSiB3O8", "space_group": "P2_1/c", "property": "the elastic constants, and the bulk, shear and Young's moduli, in a hybrid", "method": {"name": "small strains in a hybrid, starting from the crystal as relaxed in r²SCANh", "program": "dft", "run_in": "r²SCANh", "as_run": ["The DFT code strained the relaxed crystal in r²SCANh. Its stresses are corrected for a coarse k-mesh by runs of r²SCAN."], "in_general": "The crystal is strained slightly along each independent direction, in the hybrid that relaxed it and its own magnetic order. Each cell's atoms are relaxed on a coarse k-mesh, and r²SCAN's change of stress on a fine one corrects for that, except in a magnetic or correlated insulator, or where a strain nearly closes r²SCAN's gap. The moduli are Hill's means at 0 K. The DFT code relaxes the crystal and each strained cell's atoms, and gives the stresses. Our own scripts combine them and fit the constants."}, "notes": ["The DFT code strained the relaxed crystal in r²SCANh. Its stresses are corrected for a coarse k-mesh by runs of r²SCAN."], "structure": {"cell": {"a": 6.731, "b": 13.775, "c": 7.657, "beta": 124.17}, "sites": [["Na", "4e", 0.0276, 0.008, 0.2455], ["Li", "4e", 0.4591, 0.1998, 0.1293], ["H", "4e", 0.3117, 0.6148, 0.0536], ["Si", "4e", 0.0423, 0.7477, 0.7055], ["B", "4e", 0.2336, 0.1514, 0.687], ["B", "4e", 0.3175, 0.6502, 0.5808], ["B", "4e", 0.4645, 0.0055, 0.7163], ["O", "4e", 0.03, 0.1538, 0.7109], ["O", "4e", 0.1236, 0.6582, 0.3577], ["O", "4e", 0.1872, 0.2219, 0.5239], ["O", "4e", 0.2487, 0.0513, 0.6214], ["O", "4e", 0.2733, 0.7159, 0.7061], ["O", "4e", 0.3182, 0.5468, 0.6436], ["O", "4e", 0.4544, 0.1734, 0.8847], ["O", "4e", 0.4683, 0.5911, 0.1659]], "relaxed_in": "r²SCANh", "starting_structure": "a measured one from the Crystallography Open Database"}, "values": {"bulk_modulus_in_GPa": 58, "shear_modulus_in_GPa": 38, "Young's_modulus_in_GPa": 94}, "notes_on_the_results": {"notes": ["Elastic constants in GPa (atoms relaxed under strains of about 1%, x along a and y in the plane of a and b): C₁₁ = 127, C₁₂ = 28.0, C₁₃ = 10.9, C₂₂ = 111, C₂₃ = 42.7, C₃₃ = 133, C₄₄ = 34.2, C₅₅ = 45.5, C₆₆ = 30.3, C₁₅ = 5.7, C₂₅ = 4.0, C₃₅ = 16.9, C₄₆ = 12.6.", "A polycrystal, by Hill's mean: bulk modulus 58.4 GPa, shear modulus 38.3 GPa, Young's modulus 94.4 GPa, Poisson's ratio 0.23.", "Held at r²SCANh's lattice and not its own, and with its atoms relaxed, r²SCAN gives a bulk modulus of 59.5 GPa and a shear modulus of 38.0 GPa."]}, "run_times": {"this_calculation": ["r²SCAN relaxation in a fixed cell for the elastic constants, 9 runs (60 atoms, 40 k-points): from 38 s (6 steps) to 2.0 min (7 steps) on 16 vCPUs, summing to 9.0 min.", "r²SCANh relaxation in a fixed cell for the elastic constants, 8 runs (60 atoms, 6 k-points): from 25 s to 50 s (both of those: 4 steps) on 16 vCPUs, summing to 5.0 min.", "r²SCAN single point for the elastic constants, 8 runs (60 atoms, 6 k-points): 18 to 19 s each on 4 vCPUs (AMD EPYC), summing to 2.5 min.", "r²SCAN single point for the elastic constants, 8 runs (60 atoms, 40 k-points): 11 to 24 s each on 16 vCPUs, summing to 2.1 min.", "Together these used 4.5 vCPU-hours."]}}